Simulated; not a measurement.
{"formula": "Fr2EuBr4", "space_group": "I4/mmm", "property": "band gap", "method": {"name": "HSE06, without phonons or spin–orbit coupling, but for the values that name the coupling", "program": "our DFT code", "known_error": "In our tests on three rock-salt chalcogenides of divalent europium, HSE06's gap was 1 to 1.5 eV narrower than the measured one, and we have no test on its other compounds."}, "notes": ["With divalent europium this gap depends on the code: VASP's is usually about 0.3 eV narrower than our DFT code's.", "That is with the moments along c, and is only an estimate, since a magnet's band edges may be other states in the two methods.", "The remaining notes are on the crystal's structure and ground state.", "Nearly all the compounds of Fr from which the hull is built are copies of like elements' compounds, so a missing competing phase is likelier than usual.", "r²SCAN can make the volume of a compound of divalent Eu 5% too small.", "r²SCAN puts europium's filled 4f states too high, so the real gap may be much wider than r²SCAN's.", "r²SCAN+rVV10 can choose the wrong magnetic order, or give one to a crystal that really has none."], "caution": "The crystal's structure or ground state is in some doubt; see the notes after the results.", "values": {"band_gap_eV": 2.72, "gap_type": "direct", "valence_top_at": "Γ", "conduction_bottom_at": "Γ", "least_direct_gap_eV": 2.72, "band_gap_with_spin_orbit_eV": 2.42}, "structure": {"cell": {"a": 5.827, "c": 18.314}, "sites": [["Fr", "4e", 0, 0, 0.3594], ["Eu", "2a", 0, 0, 0], ["Br", "4c", 0, 0.5, 0], ["Br", "4e", 0, 0, 0.1628]], "relaxed_in": "r²SCAN+rVV10", "starting_structure": "a guess, made by putting other elements into another crystal's structure, with its cell estimated from like compounds, by learned potentials and a fit to DFT's volumes"}, "ground_state": {"method": "r²SCAN+rVV10", "program": "our DFT code", "energy_above_hull_meV_per_atom": 28, "band_gap_eV": 0.79, "band_gap_with_spin_orbit_eV": 0.49, "magnetic_order": "ferromagnetic", "kind_of_order_is_decided_in_this_method": false}, "notes_on_the_results": {"notes": ["Both edges belong to the majority spin.", "The gap with spin–orbit coupling is HSE06's, less the 0.30 eV that the coupling takes from the gap in r²SCAN+rVV10 on this structure.", "The remaining notes are on the crystal's structure and ground state.", "The magnetic order is undecided, since the lowest states are too close to rank with confidence."]}, "run_times": {"this_property": ["Our DFT code, HSE06 single point with band energies (7 atoms, 32 k-points, bands at 2 k-points, spin-polarised): 32 s on 16 vCPUs (Intel Xeon)."]}}